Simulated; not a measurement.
{"formula": "CaMnAs2O7", "space_group": "P2_1/c", "property": "relaxed structure and formation energy", "method": {"name": "r²SCAN+U (U = 1.7 eV on Mn)", "program": "dft", "known_error": "On oxides and halides with a U in our tests, it missed measured formation enthalpies by 0.03 eV per atom and volumes by 1% on average. Its competing phases and elements may have used any of our builds. Put on one zero, their energies agreed within 0.13 meV per atom in nine of ten, but about one magnetic run in fifty ended in another state."}, "notes": ["The hull is built from a list of measured and predicted phases of these elements, in the same method. Most of those were relaxed by a learned potential and then loosely by DFT, which in a few left the potential's cell as it was.", "The energies of the metals with a U, and of O₂, F₂ and Cl₂, each have a shift that is fitted to measured formation enthalpies.", "A label such as As1 counts that element's sites, in the structure's order.", "The formation energy is relative to fcc Ca, Mn's fitted energy, black As (not its usual form) and O₂'s fitted energy.", "Our list of phases has no other structure of this formula, so none was compared.", "The relaxed crystal is itself among the listed phases, one from the Materials Project.", "Its gap is called direct or indirect in the zone of the magnetic cell, which is twice as large as the crystal's primitive cell and folds its bands.", "In our tests on oxides of divalent Mn or Ni, the gap in r²SCAN with a U was mostly too narrow, by up to 1.8 eV.", "r²SCAN+U can choose the wrong magnetic order, or give one to a crystal that really has none."], "caution": "Some of these results are doubtful; see the notes after them.", "values": {"formation_energy_eV_per_atom": -2.056, "energy_above_hull_meV_per_atom": 6, "band_gap_eV": 2.55, "gap_is_direct": true, "least_direct_gap_eV": 2.55, "density_g_per_cm3": 3.89, "volume_Å3_per_atom": 13.87, "magnetic_order": "antiferromagnetic", "kind_of_order_is_decided_in_this_method": true, "net_moment_μB_per_formula_unit": 0.0, "dimensions_of_bonding": 3, "is_polar": false, "nearest_neighbours_Å": {"As–O": 1.66, "Mn–O": 2.06, "Ca–O": 2.32}, "neighbours": {"Ca": "6 O at 2.32 to 2.40 Å", "Mn": "5 O at 2.06 to 2.17 Å", "As1 and As2": "4 O at 1.66 to 1.77 Å [AsO₄ tetrahedron, angles 99 to 117°]", "O1": "1 As at 1.67 Å and 2 Ca at 2.32 and 2.37 Å", "O2, O5, O6 and O7": "1 As at 1.67 to 1.68 Å, 1 Mn at 2.12 to 2.17 Å and 1 Ca at 2.34 to 2.40 Å", "O3": "1 As at 1.66 Å and 1 Mn at 2.06 Å (As–O–Mn 155°)", "O4": "2 As at 1.76 and 1.77 Å (130° apart)"}, "shortest_distances_of_other_pairs_Å": {"Ca–Mn": 3.48, "Ca–Ca": 3.56}, "lowest_mixture_of_other_formulas": [{"formula": "Ca2As2O7", "space_group": "P-1", "share_of_atoms": 0.5, "formation_energy_eV_per_atom": -2.371, "structure_is_by_analogy": true}, {"formula": "Mn2As2O7", "space_group": "C2", "share_of_atoms": 0.5, "formation_energy_eV_per_atom": -1.754, "structure_is_from": "the Materials Project"}], "energy_above_that_mixture_meV_per_atom": 6}, "structure": {"cell": {"a": 7.53, "b": 9.101, "c": 9.624, "beta": 112.33}, "sites": [["Ca", "4e", 0.2391, 0.0662, 0.0905], ["Mn", "4e", 0.3042, 0.0591, 0.6865], ["As", "4e", 0.0707, 0.7357, 0.7582], ["As", "4e", 0.4723, 0.7111, 0.0385], ["O", "4e", 0.0473, 0.6235, 0.6151], ["O", "4e", 0.1284, 0.2373, 0.7029], ["O", "4e", 0.1509, 0.5961, 0.2497], ["O", "4e", 0.2434, 0.6513, 0.9192], ["O", "4e", 0.3761, 0.214, 0.551], ["O", "4e", 0.4647, 0.6194, 0.6042], ["O", "4e", 0.4808, 0.0814, 0.33]], "relaxed_in": "r²SCAN+U (U = 1.7 eV on Mn)", "before_relaxation": {"source": "a calculated one from the Materials Project", "space_group": "P2_1/c", "cell": {"a": 7.609, "b": 9.234, "c": 9.634, "beta": 111.67}, "sites": [["Ca", "4e", 0.2408, 0.0668, 0.0704], ["Mn", "4e", 0.3001, 0.0549, 0.6896], ["As", "4e", 0.0802, 0.7355, 0.7669], ["As", "4e", 0.4826, 0.7076, 0.0464], ["O", "4e", 0.0645, 0.6323, 0.6164], ["O", "4e", 0.122, 0.2316, 0.6956], ["O", "4e", 0.1551, 0.5908, 0.2738], ["O", "4e", 0.2554, 0.6448, 0.9248], ["O", "4e", 0.3568, 0.1965, 0.5377], ["O", "4e", 0.482, 0.6154, 0.5964], ["O", "4e", 0.4834, 0.0919, 0.309]]}}, "notes_on_the_results": {"notes": ["DFT reaches this structure both by itself and after a learned potential has taken the relaxation's first steps. No distortion of lower symmetry was looked for, except any that an order of spins or orbitals brings, so the crystal may be unstable against one.", "Through its 6 O, Ca shares edges with 1 Ca and 2 Mn, and corners with 6 As. Through its 5 O, Mn shares edges with 2 Ca, and corners with 5 As. Through its 4 O, As1 shares corners with 3 Ca, 2 Mn and 1 As (As–O–As 130°). Through its 4 O, As2 shares corners with 3 Ca, 3 Mn and 1 As (As–O–As 130°).", "In rougher runs, whose k-points may differ, another magnetic order lies only 1.8 meV per Mn above the one that is given, and has a gap in r²SCAN+U that is about 0.3 eV narrower.", "Occupations of the d shells' natural orbitals, out of 1 for each spin, with U = 1.7 eV on Mn: Mn, majority 1.00 × 2, 0.99 × 2, 0.98 and minority 0.10, 0.06, 0.03 × 2, 0.02."]}, "run_times": {"relaxation_and_ground_state": ["The learned potential PET-OMat, first guess at the structure, which DFT may not use (44 atoms): 11 s on 4 vCPUs (AMD EPYC).", "r²SCAN+U single point, 22 runs (spin-polarised): from 13 s (44 atoms, 24 k-points, light settings) to 1.7 min (88 atoms, 36 k-points) on 16 vCPUs, summing to 12 min.", "r²SCAN+U relaxation, 2 runs (44 atoms, spin-polarised, 7 steps): 34 s (12 k-points) and 47 s (20 k-points) on 16 vCPUs (AMD EPYC).", "r²SCAN+U single point with band energies, 2 runs (88 atoms, 36 k-points, spin-polarised): 2.6 min (bands at 15 k-points) and 3.2 min (bands at 36 k-points) on 16 vCPUs (AMD EPYC).", "Together these used 5.0 vCPU-hours."]}}